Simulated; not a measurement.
{"subject": "A step of wet etching: the Si–N bond of Si(NH₂)₂(OH)–N(SiH₃)₂, attacked in water by H₃PO₄ with H₃O⁺, with 3 further water molecules", "context": "The cluster is a free molecule that stands for one site of silicon nitride, with no lattice to hold it. The etchant is met in hot phosphoric acid. Clusters and etchants are crossed systematically, so this needn't be a workable etch, and one step's rate isn't a film's etch rate.", "cluster_smiles": "N[Si:1](N)(O)[N:2]([SiH3])[SiH3]", "etchant_smiles": "[OH:3]P(O)(O)=O.[OH3+]", "numbered_atoms": "1 is the centre, 2 leaves it, and 3 or an atom like it attacks. Protons on N, O, S and halogens are free to move, so the names are of the starting forms.", "total_charge": 1, "method": {"search": "A learned potential (OrbMol-v2), with a correction for the solvent that we fitted to DFT, searched at random for the complexes, intermediates and saddles, with protons passing directly or by way of the other molecules. It kept only paths on which the named etchant breaks the named bond, though a water may bind the centre too, and which leave the cluster's other bonds whole. So an attack by another of the molecules, on another bond or on a capping group may be faster. Most of that search ran on a quicker network that we taught to copy the potential, which then refined the lowest. All structures are closed shells, so no path by way of radicals, or of the solid's own electrons and holes, was searched.", "structures_and_vibrations": "B3LYP-D4 in PySCF, in a C-PCM continuum of water with SMD's radii (but at least 2 Å for metals), then converged the lowest candidates, followed each saddle downhill to both its ends by relaxations in short steps, and gave the vibrations, by differences of its forces. Its basis is def2-SVP on H to F, and def2-TZVP on heavier atoms without the main groups' f functions, with diffuse functions on N, chalcogens and halogens. Every structure, vibration and energy here is from DFT or beyond. ", "energies": "Final energies are single points by PySCF, in the def2-TZVPD basis with density fitting, in SMD's continuum of water at 25 °C, with SMD18's radii for Br and I and at least 2 Å for each metal. Elements past Kr have def2's scalar-relativistic core potentials, and there is no other relativity, no spin–orbit coupling and no counterpoise correction. The second continuum is C-PCM, with 1.2 times the van der Waals radii (1.32 Å for H, and at least 2.4 Å for metals) and no surface tensions. The values in a vacuum are on the same structures. There most ions with two or more negative charges don't bind their last electrons, which only the basis holds in. CCSD(T) is a composite estimate of its basis limit in a vacuum, with ωB97M-V's solvation energy added: Hartree–Fock in quadruple zeta, MP2's correlation extrapolated from triple and quadruple zeta (both by PySCF), and Psi4's DLPNO-CCSD(T) less its local MP2 in triple zeta, with its normal cut-offs, but for a tight one on pairs and looser ones on triples. The bases are jun-cc-pV(n+d)Z for H, B to F and Al to Cl, cc-pwCVnZ for the d block, and aug-cc-pwCVnZ less its highest diffuse shell for the heavier p block, with core potentials from Cu on. The d block's outer cores and the heavier p block's d shells are correlated, and other cores are frozen. On 14 small reactions of ours, the local approximation was 0.014 eV (0.6% of their mean size) from canonical CCSD(T) on average, and at most 0.04 eV (3%), and bound every complex a little too weakly. ωB97M-V was repeated in def2-QZVPPD, as a check of the basis. Psi4 repeated ωB97M-V as a second code, with PCMSolver's IEF-PCM on the same spheres, in the median of five tilings. It began from PySCF's orbitals in a small basis, and took from PySCF SMD's surface tensions and any core potentials' integrals.", "charges_and_bond_orders": "Charges, Wiberg's bond orders (both in intrinsic atomic orbitals) and frontier levels are ωB97M-V's in SMD. Atoms are numbered by their lines in that point's own structure, and angles are in degrees.", "free_energies": "A free energy adds to each method's energy the zero-point and thermal terms of a rigid rotor and harmonic oscillator, with Grimme's free-rotor entropy for soft modes, at 1 mol/L. Each state is the lowest arrangement that was found for it, with no symmetry number or entropy of conformers, so values are for one bond. Changes of conformer and of hydrogen bonds, the moves of protons away from an intermediate's centre or within the reactants' and products' complexes, and a metal's uptake of water are all taken to be fast.", "barriers_and_rates": "The barrier is the largest rise in free energy along the path, from the separate reactants, their complex, or any intermediate that is reached before that rise's top. B3LYP-D4, with estimated thermal terms, judges which minima off the path are so reached. But where such a minimum seemed deep enough to raise the barrier, and its way in lay within about 30 kJ/mol of that top, ωB97M-V at 25 °C settles it for all methods. Every method's barrier is along the path that is lowest by ωB97M-V, which needn't be its own lowest. Rates are Eyring's, with no tunnelling or recrossing. The continuum is that of pure water at 25 °C at every temperature, which is a rough stand-in for a hot or concentrated bath, and its own entropy is counted in the energy. Bringing molecules together costs a gas's entropy here, so a barrier from the separate reactants probably grows too fast with temperature, by roughly 15 kJ/mol in 100 K, and these rates give no reliable activation energy."}, "known_errors": "These calculations missed their check against measurements, in every method. On 31 measured rates of molecules in water, ωB97M-V's barriers are 13 kJ/mol (17%) off on average, which is over a hundredfold in rate. It orders 49 of 53 clearly different pairs of molecules' rates rightly, but its differences are about as far off as the measured ones are large. Against 19 etch rates of Si, Ge and their compounds, each taken as one site's barrier, it's 27 kJ/mol (30%) off, and orders only 16 of 21 clear pairs rightly, so it doesn't predict selectivities. Its 22 activation energies are 30 kJ/mol (51%) too low on average. No molecule tested an oxidation, fluoride's attack on Si, or any bond of Si or Ge but Si–O, and nothing tested HfO₂, ZrO₂, a low-k film or any III–V compound but AlN. For Si–N bonds, ωB97M-V's barriers are 38 kJ/mol (40%) too low on average against six etch rates of silicon nitride, and they wrongly make it faster than silica in dilute HF. In our own tests, three new searches in place of the one, with an earlier and less thorough way of following them up, moved 102 barriers by 4 kJ/mol (6%) on average, 13 of them by over 10, and by at most 26. Converging and vibrating the structures again in a triple-zeta basis on every atom moved 21 smaller cases' barriers by 1.2 kJ/mol (1.4%) on average, and by at most 4. The forces leave out the grid's response. Adding it, on a finer grid, moved 34 structures' free energies by 0.3 kJ/mol on average (0.4% of a typical barrier), and by at most 3.", "separate_reactants": {"about": "The zero of every level is the cluster alone at 1 mol/L, and the etchant together with its waters at 1 mol/L, each in the continuum. That leaves out the coming together of H₃PO₄ and H₃O⁺ from a dilute bath, whose free energy is +10 kJ/mol by ωB97M-V at 1 mol/L, from three waters round each. The etchant's waters are arranged as in a further search, for forms with fewer hydrogen bonds, whose softer vibrations lower the free energy. ", "cluster": {"centre": "Si2", "centre's_charge": 1.79, "centre's_neighbours": [{"atoms": "Si2–N5", "group": "N(Si)(Si), which leaves", "length_ang": 1.739, "bond_order": 0.7, "charge": -1.34, "hydrogen_bonds_accepted": 0}, {"atoms": "Si2–N1", "group": "NH₂", "length_ang": 1.707, "bond_order": 0.82, "charge": -1.05, "hydrogen_bonds_accepted": 0, "angle_from_the_leaving_atom": 119}, {"atoms": "Si2–N3", "group": "NH₂", "length_ang": 1.704, "bond_order": 0.83, "charge": -1.05, "hydrogen_bonds_accepted": 0, "angle_from_the_leaving_atom": 107}, {"atoms": "Si2–O4", "group": "OH", "length_ang": 1.661, "bond_order": 0.71, "charge": -0.91, "hydrogen_bonds_accepted": 0, "angle_from_the_leaving_atom": 101}], "highest_filled_eV": -9.498, "lowest_empty_eV": 0.801}, "etchant_with_its_waters": {"molecules": "H₄PO₄⁺ + 4 H₂O", "highest_filled_eV": -12.009, "imaginary_modes_counted_as_real_per_cm": ["22i"]}}, "mechanism": "associative: the centre takes a new group, and the bond breaks afterwards", "lowest_path_found": [{"point": "the reactants' complex", "molecules": "Si₃H₁₃N₃O²⁺ + H₂PO₄⁻ + 4 H₂O", "free_energy_at_25_C_kJ_per_mol": {"ωB97M-V": -5.2, "PBE0-D3(BJ)": -23.1, "r²SCAN-D4": -17.3, "LC-ωPBE-D3(BJ)": -12.0, "ωB97M-V in C-PCM": 3.3}, "energy_without_thermal_terms_by_ωB97M-V_kJ_per_mol": -103.8, "centre": "Si2", "centre's_charge": 1.86, "centre's_neighbours": [{"atoms": "Si2–N5", "group": "N(Si)(Si), which leaves", "length_ang": 1.684, "bond_order": 0.86, "charge": -1.33, "hydrogen_bonds_accepted": 0}, {"atoms": "Si2–N1", "group": "NH₃", "length_ang": 1.79, "bond_order": 0.62, "charge": -0.84, "hydrogen_bonds_accepted": 0, "angle_from_the_leaving_atom": 113}, {"atoms": "Si2–N3", "group": "NH₃", "length_ang": 1.809, "bond_order": 0.6, "charge": -0.81, "hydrogen_bonds_accepted": 0, "angle_from_the_leaving_atom": 113}, {"atoms": "Si2–O4", "group": "OH", "length_ang": 1.593, "bond_order": 0.88, "charge": -0.89, "hydrogen_bonds_accepted": 0, "angle_from_the_leaving_atom": 110}]}, {"point": "saddle 1", "what": "Between the two ends of its descents, Si2–O10 forms.", "unstable_mode_per_cm": "86i", "that_mode_mostly_changes": ["Si2–O10"], "free_energy_at_25_C_kJ_per_mol": {"ωB97M-V": -7.6, "PBE0-D3(BJ)": -10.8, "r²SCAN-D4": -11.3, "LC-ωPBE-D3(BJ)": -8.5, "ωB97M-V in C-PCM": 0.9}, "energy_without_thermal_terms_by_ωB97M-V_kJ_per_mol": -112.5, "note": "By ωB97M-V, with the thermal terms, it lies under a neighbouring minimum, and so is no barrier from that side.", "centre": "Si2", "centre's_charge": 1.77, "centre's_neighbours": [{"atoms": "Si2–N5", "group": "N(Si)(Si), which leaves", "length_ang": 1.719, "bond_order": 0.75, "charge": -1.33, "hydrogen_bonds_accepted": 0}, {"atoms": "Si2–N1", "group": "NH₂", "length_ang": 1.713, "bond_order": 0.82, "charge": -0.99, "hydrogen_bonds_accepted": 1, "angle_from_the_leaving_atom": 121}, {"atoms": "Si2–N3", "group": "NH₃", "length_ang": 1.902, "bond_order": 0.49, "charge": -0.77, "hydrogen_bonds_accepted": 0, "angle_from_the_leaving_atom": 100}, {"atoms": "Si2–O4", "group": "OH", "length_ang": 1.628, "bond_order": 0.8, "charge": -0.9, "hydrogen_bonds_accepted": 0, "angle_from_the_leaving_atom": 115}, {"atoms": "Si2–O10", "group": "O(P)", "length_ang": 2.337, "bond_order": 0.2, "charge": -0.99, "hydrogen_bonds_accepted": 1, "angle_from_the_leaving_atom": 86}]}, {"point": "intermediate 1", "what": "an adduct", "molecules": "Si₃H₁₅PN₃O₅⁺ + 4 H₂O", "free_energy_at_25_C_kJ_per_mol": {"ωB97M-V": -24.4, "PBE0-D3(BJ)": -32.0, "r²SCAN-D4": -29.4, "LC-ωPBE-D3(BJ)": -28.5, "ωB97M-V in C-PCM": -17.2}, "energy_without_thermal_terms_by_ωB97M-V_kJ_per_mol": -128.4, "centre": "Si2", "centre's_charge": 1.76, "centre's_neighbours": [{"atoms": "Si2–N5", "group": "N(Si)(Si), which leaves", "length_ang": 1.749, "bond_order": 0.69, "charge": -1.34, "hydrogen_bonds_accepted": 0}, {"atoms": "Si2–N1", "group": "NH₂", "length_ang": 1.734, "bond_order": 0.79, "charge": -0.99, "hydrogen_bonds_accepted": 1, "angle_from_the_leaving_atom": 121}, {"atoms": "Si2–N3", "group": "NH₃", "length_ang": 1.989, "bond_order": 0.42, "charge": -0.76, "hydrogen_bonds_accepted": 0, "angle_from_the_leaving_atom": 93}, {"atoms": "Si2–O4", "group": "OH", "length_ang": 1.654, "bond_order": 0.75, "charge": -0.91, "hydrogen_bonds_accepted": 0, "angle_from_the_leaving_atom": 114}, {"atoms": "Si2–O10", "group": "O(P)", "length_ang": 1.867, "bond_order": 0.43, "charge": -0.96, "hydrogen_bonds_accepted": 0, "angle_from_the_leaving_atom": 92}]}, {"point": "saddle 2", "what": "Between the two ends of its descents, H35 moves from O14 to N1.", "unstable_mode_per_cm": "214i", "that_mode_mostly_changes": ["N1–H35", "O14–H35"], "free_energy_at_25_C_kJ_per_mol": {"ωB97M-V": -20.0, "PBE0-D3(BJ)": -30.2, "r²SCAN-D4": -29.2, "LC-ωPBE-D3(BJ)": -27.5, "ωB97M-V in C-PCM": -10.4}, "energy_without_thermal_terms_by_ωB97M-V_kJ_per_mol": -124.2, "centre": "Si2", "centre's_charge": 1.77, "centre's_neighbours": [{"atoms": "Si2–N5", "group": "N(Si)(Si), which leaves", "length_ang": 1.737, "bond_order": 0.74, "charge": -1.33, "hydrogen_bonds_accepted": 0}, {"atoms": "Si2–N1", "group": "NH₂", "length_ang": 1.778, "bond_order": 0.69, "charge": -0.94, "hydrogen_bonds_accepted": 1, "angle_from_the_leaving_atom": 120}, {"atoms": "Si2–N3", "group": "NH₃", "length_ang": 2.009, "bond_order": 0.42, "charge": -0.76, "hydrogen_bonds_accepted": 0, "angle_from_the_leaving_atom": 94}, {"atoms": "Si2–O4", "group": "OH", "length_ang": 1.665, "bond_order": 0.73, "charge": -0.88, "hydrogen_bonds_accepted": 1, "angle_from_the_leaving_atom": 120}, {"atoms": "Si2–O10", "group": "O(P)", "length_ang": 1.799, "bond_order": 0.49, "charge": -0.97, "hydrogen_bonds_accepted": 0, "angle_from_the_leaving_atom": 92}], "other_changing_bonds": [{"atoms": "N1–H35", "length_ang": 1.457, "bond_order": 0.3}, {"atoms": "O14–H35", "length_ang": 1.11, "bond_order": 0.54}]}, {"point": "intermediate 2", "what": "an adduct", "molecules": "Si₃H₁₅PN₃O₅⁺ + 4 H₂O", "free_energy_at_25_C_kJ_per_mol": {"ωB97M-V": -63.1, "PBE0-D3(BJ)": -70.9, "r²SCAN-D4": -67.5, "LC-ωPBE-D3(BJ)": -69.4, "ωB97M-V in C-PCM": -54.5}, "energy_without_thermal_terms_by_ωB97M-V_kJ_per_mol": -175.4, "centre": "Si2", "centre's_charge": 1.79, "centre's_neighbours": [{"atoms": "Si2–N5", "group": "N(Si)(Si), which leaves", "length_ang": 1.739, "bond_order": 0.71, "charge": -1.34, "hydrogen_bonds_accepted": 0}, {"atoms": "Si2–N1", "group": "NH₃", "length_ang": 1.948, "bond_order": 0.47, "charge": -0.76, "hydrogen_bonds_accepted": 0, "angle_from_the_leaving_atom": 93}, {"atoms": "Si2–N3", "group": "NH₃", "length_ang": 1.968, "bond_order": 0.45, "charge": -0.75, "hydrogen_bonds_accepted": 0, "angle_from_the_leaving_atom": 92}, {"atoms": "Si2–O4", "group": "OH", "length_ang": 1.645, "bond_order": 0.78, "charge": -0.88, "hydrogen_bonds_accepted": 1, "angle_from_the_leaving_atom": 122}, {"atoms": "Si2–O8", "group": "O(P)", "length_ang": 1.673, "bond_order": 0.64, "charge": -0.96, "hydrogen_bonds_accepted": 0, "angle_from_the_leaving_atom": 114}]}, {"point": "saddle 3", "what": "Between the two ends of its descents, Si2–O13 forms and H32 moves from O13 to O12.", "unstable_mode_per_cm": "645i", "that_mode_mostly_changes": ["O12–H32", "O13–H32"], "free_energy_at_25_C_kJ_per_mol": {"ωB97M-V": -33.8, "PBE0-D3(BJ)": -40.7, "r²SCAN-D4": -43.5, "LC-ωPBE-D3(BJ)": -46.4, "ωB97M-V in C-PCM": -11.7}, "energy_without_thermal_terms_by_ωB97M-V_kJ_per_mol": -140.5, "centre": "Si2", "centre's_charge": 1.74, "centre's_neighbours": [{"atoms": "Si2–N5", "group": "N(Si)(Si), which leaves", "length_ang": 1.803, "bond_order": 0.63, "charge": -1.32, "hydrogen_bonds_accepted": 0}, {"atoms": "Si2–N1", "group": "NH₃", "length_ang": 1.953, "bond_order": 0.46, "charge": -0.74, "hydrogen_bonds_accepted": 0, "angle_from_the_leaving_atom": 92}, {"atoms": "Si2–N3", "group": "NH₃", "length_ang": 1.946, "bond_order": 0.47, "charge": -0.74, "hydrogen_bonds_accepted": 0, "angle_from_the_leaving_atom": 93}, {"atoms": "Si2–O4", "group": "OH", "length_ang": 1.713, "bond_order": 0.62, "charge": -0.91, "hydrogen_bonds_accepted": 0, "angle_from_the_leaving_atom": 96}, {"atoms": "Si2–O8", "group": "O(P)", "length_ang": 1.77, "bond_order": 0.52, "charge": -0.97, "hydrogen_bonds_accepted": 0, "angle_from_the_leaving_atom": 91}, {"atoms": "Si2–O13", "group": "OH₂", "length_ang": 1.936, "bond_order": 0.4, "charge": -0.72, "hydrogen_bonds_accepted": 1, "angle_from_the_leaving_atom": 176}], "other_changing_bonds": [{"atoms": "O12–H32", "length_ang": 1.248, "bond_order": 0.38}, {"atoms": "O13–H32", "length_ang": 1.171, "bond_order": 0.45}]}, {"point": "intermediate 3", "what": "an adduct", "molecules": "Si₃H₁₇PN₃O₆⁺ + 3 H₂O", "free_energy_at_25_C_kJ_per_mol": {"ωB97M-V": -52.8, "PBE0-D3(BJ)": -53.0, "r²SCAN-D4": -55.2, "LC-ωPBE-D3(BJ)": -58.6, "ωB97M-V in C-PCM": -49.4}, "energy_without_thermal_terms_by_ωB97M-V_kJ_per_mol": -162.0, "centre": "Si2", "centre's_charge": 1.74, "centre's_neighbours": [{"atoms": "Si2–N5", "group": "N(Si)(Si), which leaves", "length_ang": 1.807, "bond_order": 0.62, "charge": -1.32, "hydrogen_bonds_accepted": 0}, {"atoms": "Si2–N1", "group": "NH₃", "length_ang": 1.963, "bond_order": 0.45, "charge": -0.74, "hydrogen_bonds_accepted": 0, "angle_from_the_leaving_atom": 93}, {"atoms": "Si2–N3", "group": "NH₃", "length_ang": 1.947, "bond_order": 0.46, "charge": -0.75, "hydrogen_bonds_accepted": 0, "angle_from_the_leaving_atom": 94}, {"atoms": "Si2–O4", "group": "OH", "length_ang": 1.715, "bond_order": 0.62, "charge": -0.92, "hydrogen_bonds_accepted": 0, "angle_from_the_leaving_atom": 92}, {"atoms": "Si2–O8", "group": "O(P)", "length_ang": 1.936, "bond_order": 0.4, "charge": -0.97, "hydrogen_bonds_accepted": 0, "angle_from_the_leaving_atom": 177}, {"atoms": "Si2–O13", "group": "OH", "length_ang": 1.762, "bond_order": 0.56, "charge": -0.85, "hydrogen_bonds_accepted": 1, "angle_from_the_leaving_atom": 94}]}, {"point": "saddle 4", "what": "Between the two ends of its descents, H38 moves from O16 to N5.", "unstable_mode_per_cm": "891i", "that_mode_mostly_changes": ["N5–H38", "O16–H38"], "free_energy_at_25_C_kJ_per_mol": {"ωB97M-V": -24.2, "PBE0-D3(BJ)": -30.5, "r²SCAN-D4": -32.2, "LC-ωPBE-D3(BJ)": -38.5, "ωB97M-V in C-PCM": -12.4}, "energy_without_thermal_terms_by_ωB97M-V_kJ_per_mol": -130.9, "centre": "Si2", "centre's_charge": 1.75, "centre's_neighbours": [{"atoms": "Si2–N5", "group": "N(Si)(Si), which leaves", "length_ang": 1.91, "bond_order": 0.54, "charge": -1.22, "hydrogen_bonds_accepted": 1}, {"atoms": "Si2–N1", "group": "NH₃", "length_ang": 1.965, "bond_order": 0.45, "charge": -0.74, "hydrogen_bonds_accepted": 0, "angle_from_the_leaving_atom": 92}, {"atoms": "Si2–N3", "group": "NH₃", "length_ang": 1.956, "bond_order": 0.46, "charge": -0.74, "hydrogen_bonds_accepted": 0, "angle_from_the_leaving_atom": 92}, {"atoms": "Si2–O4", "group": "OH", "length_ang": 1.768, "bond_order": 0.56, "charge": -0.87, "hydrogen_bonds_accepted": 1, "angle_from_the_leaving_atom": 173}, {"atoms": "Si2–O8", "group": "O(P)", "length_ang": 1.786, "bond_order": 0.49, "charge": -0.97, "hydrogen_bonds_accepted": 0, "angle_from_the_leaving_atom": 85}, {"atoms": "Si2–O13", "group": "OH", "length_ang": 1.716, "bond_order": 0.61, "charge": -0.91, "hydrogen_bonds_accepted": 0, "angle_from_the_leaving_atom": 91}], "other_changing_bonds": [{"atoms": "N5–H38", "length_ang": 1.382, "bond_order": 0.35}, {"atoms": "O16–H38", "length_ang": 1.168, "bond_order": 0.48}]}, {"point": "intermediate 4", "what": "an adduct", "molecules": "Si₃H₁₇PN₃O₆⁺ + 3 H₂O", "free_energy_at_25_C_kJ_per_mol": {"ωB97M-V": -66.0, "PBE0-D3(BJ)": -67.1, "r²SCAN-D4": -66.1, "LC-ωPBE-D3(BJ)": -76.1, "ωB97M-V in C-PCM": -58.5}, "energy_without_thermal_terms_by_ωB97M-V_kJ_per_mol": -187.8, "centre": "Si2", "centre's_charge": 1.76, "centre's_neighbours": [{"atoms": "Si2–N5", "group": "NH(Si)(Si), which leaves", "length_ang": 2.0, "bond_order": 0.43, "charge": -1.07, "hydrogen_bonds_accepted": 0}, {"atoms": "Si2–N1", "group": "NH₃", "length_ang": 1.948, "bond_order": 0.48, "charge": -0.76, "hydrogen_bonds_accepted": 0, "angle_from_the_leaving_atom": 90}, {"atoms": "Si2–N3", "group": "NH₃", "length_ang": 1.948, "bond_order": 0.46, "charge": -0.75, "hydrogen_bonds_accepted": 0, "angle_from_the_leaving_atom": 175}, {"atoms": "Si2–O4", "group": "OH", "length_ang": 1.728, "bond_order": 0.59, "charge": -0.86, "hydrogen_bonds_accepted": 1, "angle_from_the_leaving_atom": 90}, {"atoms": "Si2–O8", "group": "O(P)", "length_ang": 1.758, "bond_order": 0.53, "charge": -0.98, "hydrogen_bonds_accepted": 0, "angle_from_the_leaving_atom": 88}, {"atoms": "Si2–O13", "group": "OH", "length_ang": 1.72, "bond_order": 0.61, "charge": -0.92, "hydrogen_bonds_accepted": 0, "angle_from_the_leaving_atom": 91}]}, {"point": "saddle 5", "what": "Between the two ends of its descents, Si2–N5 breaks.", "unstable_mode_per_cm": "69i", "that_mode_mostly_changes": ["Si2–N5"], "free_energy_at_25_C_kJ_per_mol": {"ωB97M-V": -48.4, "PBE0-D3(BJ)": -48.9, "r²SCAN-D4": -52.4, "LC-ωPBE-D3(BJ)": -52.4, "ωB97M-V in C-PCM": -40.9}, "energy_without_thermal_terms_by_ωB97M-V_kJ_per_mol": -163.0, "centre": "Si2", "centre's_charge": 1.82, "centre's_neighbours": [{"atoms": "Si2–N5", "group": "NH(Si)(Si), which leaves", "length_ang": 2.814, "bond_order": 0.1, "charge": -1.16, "hydrogen_bonds_accepted": 0}, {"atoms": "Si2–N1", "group": "NH₃", "length_ang": 1.939, "bond_order": 0.49, "charge": -0.75, "hydrogen_bonds_accepted": 0, "angle_from_the_leaving_atom": 87}, {"atoms": "Si2–N3", "group": "NH₃", "length_ang": 1.881, "bond_order": 0.51, "charge": -0.77, "hydrogen_bonds_accepted": 0, "angle_from_the_leaving_atom": 174}, {"atoms": "Si2–O4", "group": "OH", "length_ang": 1.699, "bond_order": 0.66, "charge": -0.86, "hydrogen_bonds_accepted": 1, "angle_from_the_leaving_atom": 86}, {"atoms": "Si2–O8", "group": "O(P)", "length_ang": 1.7, "bond_order": 0.61, "charge": -0.97, "hydrogen_bonds_accepted": 0, "angle_from_the_leaving_atom": 76}, {"atoms": "Si2–O13", "group": "OH", "length_ang": 1.677, "bond_order": 0.71, "charge": -0.9, "hydrogen_bonds_accepted": 0, "angle_from_the_leaving_atom": 82}]}, {"point": "the products' complex", "molecules": "SiH₁₀PN₂O₆⁺ + Si₂H₇N + 3 H₂O", "free_energy_at_25_C_kJ_per_mol": {"ωB97M-V": -106.2, "PBE0-D3(BJ)": -107.9, "r²SCAN-D4": -111.0, "LC-ωPBE-D3(BJ)": -109.3, "ωB97M-V in C-PCM": -97.6}, "energy_without_thermal_terms_by_ωB97M-V_kJ_per_mol": -211.7, "centre": "Si2", "centre's_charge": 1.85, "centre's_neighbours": [{"atoms": "Si2–N5", "group": "NH(Si)(Si), which leaves", "length_ang": 4.074, "bond_order": 0, "charge": -1.19, "hydrogen_bonds_accepted": 0}, {"atoms": "Si2–N1", "group": "NH₃", "length_ang": 1.945, "bond_order": 0.47, "charge": -0.76, "hydrogen_bonds_accepted": 0}, {"atoms": "Si2–N3", "group": "NH₃", "length_ang": 1.915, "bond_order": 0.48, "charge": -0.77, "hydrogen_bonds_accepted": 0}, {"atoms": "Si2–O4", "group": "OH", "length_ang": 1.662, "bond_order": 0.72, "charge": -0.89, "hydrogen_bonds_accepted": 1}, {"atoms": "Si2–O8", "group": "O(P)", "length_ang": 1.671, "bond_order": 0.63, "charge": -0.98, "hydrogen_bonds_accepted": 0}, {"atoms": "Si2–O13", "group": "OH", "length_ang": 1.646, "bond_order": 0.76, "charge": -0.89, "hydrogen_bonds_accepted": 0}]}], "another_path": {"mechanism": "associative: the centre takes a new group, and the bond breaks afterwards", "points": ["the reactants' complex", {"point": "saddle 6", "what": "Between the two ends of its descents, Si2–O12 forms.", "unstable_mode_per_cm": "30i", "that_mode_mostly_changes": ["Si2–O12"], "free_energy_at_25_C_kJ_per_mol": {"ωB97M-V": 4.1, "PBE0-D3(BJ)": -6.0, "r²SCAN-D4": -3.4, "LC-ωPBE-D3(BJ)": -2.5, "ωB97M-V in C-PCM": 10.8}, "energy_without_thermal_terms_by_ωB97M-V_kJ_per_mol": -93.1, "centre": "Si2", "centre's_charge": 1.84, "centre's_neighbours": [{"atoms": "Si2–N5", "group": "N(Si)(Si), which leaves", "length_ang": 1.685, "bond_order": 0.84, "charge": -1.33, "hydrogen_bonds_accepted": 0}, {"atoms": "Si2–N1", "group": "NH₃", "length_ang": 1.822, "bond_order": 0.59, "charge": -0.8, "hydrogen_bonds_accepted": 0, "angle_from_the_leaving_atom": 108}, {"atoms": "Si2–N3", "group": "NH₃", "length_ang": 1.809, "bond_order": 0.61, "charge": -0.82, "hydrogen_bonds_accepted": 0, "angle_from_the_leaving_atom": 111}, {"atoms": "Si2–O4", "group": "OH", "length_ang": 1.589, "bond_order": 0.91, "charge": -0.9, "hydrogen_bonds_accepted": 0, "angle_from_the_leaving_atom": 120}, {"atoms": "Si2–O12", "group": "O(P)", "length_ang": 3.231, "bond_order": 0, "charge": -1.04, "hydrogen_bonds_accepted": 1, "angle_from_the_leaving_atom": 75}]}, "intermediate 2", "saddle 3", "intermediate 3", "saddle 4", "intermediate 4", "saddle 5", "the products' complex"]}, "net_reaction": {"about": "That bond's reaction with the neutral reagent, between separate molecules in the continuum with no explicit water, each at 1 mol/L but for water, which is pure. The form of N[Si](N)(O)OP(=O)(O)O that is used has NH₃(Si) and O(P) in place of the named form's NH₂(Si) and OH(P), since none was found that is clearly lower by ωB97M-V. Against eight measured equilibria, ωB97M-V's net reactions are 28 kJ/mol (109%) too favourable for the four in which HF replaces a borate's OH, and 6 (47%) off on average for the rest.", "smiles": "N[Si](N)(O)N([SiH3])[SiH3] + O=P(O)(O)O >> N[Si](N)(O)OP(=O)(O)O + [SiH3]N[SiH3]", "free_energy_at_25_C_kJ_per_mol": {"ωB97M-V": -62.6, "PBE0-D3(BJ)": -64.5, "r²SCAN-D4": -69.5, "LC-ωPBE-D3(BJ)": -63.4, "CCSD(T)": -63.5, "ωB97M-V in C-PCM": -54.7}, "energy_without_thermal_terms_by_ωB97M-V_kJ_per_mol": -65.4}, "other_saddles_or_held_points": {"about": "These are the structures' own B3LYP-D4 energies, with no thermal terms, above the reactants' complex. None is on the paths above.", "list": [{"between": ["intermediate 4", "an adduct"], "is_a_saddle": true, "energy_kJ_per_mol": -19.4, "changing_bonds_ang": ["O–H 1.18", "O–H 1.23"]}, {"between": ["intermediate 2", "an adduct"], "is_a_saddle": true, "energy_kJ_per_mol": -17.5, "changing_bonds_ang": ["Si–O 2.67"]}, {"between": ["an adduct", "an adduct"], "is_a_saddle": true, "energy_kJ_per_mol": -0.6, "changing_bonds_ang": ["N–H 1.35", "O–H 1.18"]}, {"between": ["the products' complex", "an adduct"], "is_a_saddle": true, "energy_kJ_per_mol": 3.9, "changing_bonds_ang": ["Si–N 2.46"]}, {"between": ["an adduct", "an adduct"], "is_a_saddle": true, "energy_kJ_per_mol": 17.4, "changing_bonds_ang": ["N–H 1.42", "O–H 1.42", "O–H 1.15", "O–H 1.07"]}, {"between": ["intermediate 2", "an adduct"], "is_a_saddle": true, "energy_kJ_per_mol": 17.6, "changing_bonds_ang": ["N–H 1.31", "O–H 1.22", "O–H 1.03", "O–H 1.51"]}]}, "starts_in_the_search": 9965, "doubts": ["Some of these results are doubtful; see the notes after them."], "series": ["Si–N(SiH₃)₂, with NH₂ or OH on the centre, in which what changes is the number of OH groups on the centre", "Si(NH₂)₂(OH)–N(SiH₃)₂ with each etchant"], "structures_ang": {"the separate cluster": ["N 1.987 1.061 -0.650", "Si 0.442 0.920 0.064", "N -0.591 1.899 -0.873", "O 0.625 1.279 1.675", "N -0.298 -0.651 0.162", "Si -0.706 -1.479 -1.315", "Si -0.677 -1.384 1.695", "H 2.804 0.683 -0.176", "H 2.095 1.005 -1.660", "H -1.601 1.843 -0.770", "H -0.300 2.818 -1.198", "H 1.101 2.090 1.905", "H -0.417 -2.929 -1.187", "H 0.102 -0.922 -2.426", "H -2.144 -1.333 -1.663", "H 0.535 -1.674 2.501", "H -1.361 -2.672 1.405", "H -1.596 -0.552 2.509"], "the reactants' complex": ["N 1.178 -0.511 -0.657", "Si 1.261 0.491 0.825", "N -0.357 1.296 0.749", "O 1.344 -0.416 2.132", "N 2.537 1.588 0.816", "Si 2.737 2.858 -0.392", "Si 3.777 1.488 2.076", "O -2.284 -0.465 0.180", "P -2.071 -1.972 0.171", "O -2.394 -2.585 1.604", "O -3.214 -2.679 -0.664", "O -0.692 -2.387 -0.280", "O 0.240 0.801 -2.900", "O -0.271 -2.196 3.215", "O -2.417 0.662 -2.272", "O -3.465 -1.730 -3.102", "H 0.449 -1.295 -0.539", "H 0.884 0.012 -1.533", "H -1.149 0.583 0.578", "H -0.447 1.990 -0.007", "H 0.700 -1.094 2.490", "H 1.508 2.857 -1.217", "H 2.899 4.165 0.284", "H 3.921 2.589 -1.239", "H 4.390 0.142 2.103", "H 4.794 2.498 1.700", "H 3.212 1.816 3.403", "H -2.410 0.326 -1.337", "H -1.646 -2.459 2.248", "H -0.509 -1.901 4.111", "H 2.076 -0.966 -0.868", "H 0.373 0.274 -3.702", "H -0.737 0.787 -2.739", "H 0.207 -3.033 3.342", "H -3.331 -2.333 -1.607", "H -2.954 1.469 -2.266", "H -3.167 -0.800 -2.950", "H -0.579 1.793 1.623", "H -4.391 -1.663 -3.381"], "saddle 1": ["N -1.597 0.408 1.954", "Si -1.410 -0.530 0.532", "N -3.106 -1.369 0.724", "O -1.786 0.055 -0.941", "N -0.383 -1.909 0.521", "Si -0.492 -3.069 -0.788", "Si 0.863 -2.142 1.727", "O 0.648 2.733 -1.185", "P 0.947 2.175 0.255", "O 0.553 0.727 0.362", "O 0.251 3.142 1.258", "O 2.449 2.431 0.587", "O 4.133 1.317 -0.993", "O -2.311 3.044 1.284", "O 0.115 0.758 -2.789", "O 2.215 -0.506 -1.620", "H -0.762 0.787 2.394", "H -2.225 0.047 2.672", "H -3.342 -1.976 -0.068", "H -3.165 -1.954 1.566", "H -2.714 3.116 0.405", "H -1.902 -3.487 -0.985", "H 0.010 -2.517 -2.068", "H 0.333 -4.241 -0.409", "H 0.687 -1.172 2.827", "H 0.771 -3.520 2.270", "H 2.216 -1.980 1.138", "H -1.088 0.332 -1.578", "H 1.678 -0.331 -0.818", "H -3.869 -0.683 0.789", "H 4.881 0.916 -0.522", "H 3.573 0.561 -1.299", "H 3.147 1.990 -0.027", "H 0.898 0.173 -2.662", "H -2.285 2.071 1.487", "H 0.441 2.030 -1.881", "H -0.042 0.841 -3.742", "H -0.773 3.182 1.222", "H 2.442 -1.448 -1.596"], "intermediate 1": ["N -1.783 0.544 1.987", "Si -1.266 -0.354 0.596", "N -2.942 -1.415 0.748", "O -1.747 -0.043 -0.956", "N -0.244 -1.764 0.761", "Si -0.162 -2.942 -0.513", "Si 0.970 -1.821 2.007", "O 0.472 2.750 -1.087", "P 0.775 2.175 0.331", "O 0.217 0.773 0.465", "O 0.210 3.201 1.348", "O 2.294 2.177 0.616", "O 3.669 0.339 -0.421", "O -2.341 3.227 1.376", "O 0.111 0.911 -2.817", "O 2.421 -0.509 -2.722", "H -1.056 0.969 2.559", "H -2.492 0.145 2.600", "H -3.044 -2.091 -0.014", "H -2.991 -1.950 1.621", "H -2.739 3.376 0.503", "H -1.515 -3.434 -0.878", "H 0.467 -2.407 -1.749", "H 0.662 -4.078 -0.033", "H 0.676 -0.804 3.041", "H 0.981 -3.165 2.640", "H 2.338 -1.578 1.476", "H -1.094 0.333 -1.583", "H 2.200 -1.454 -2.664", "H -3.778 -0.823 0.713", "H 3.679 -0.420 0.185", "H 3.232 0.008 -1.245", "H 2.856 1.409 0.181", "H 0.944 0.376 -2.880", "H -2.377 2.243 1.525", "H 0.351 2.063 -1.837", "H -0.145 1.150 -3.721", "H -0.816 3.318 1.331", "H 3.006 -0.434 -3.493"], "saddle 2": ["N -1.156 0.349 1.856", "Si -0.762 -0.517 0.353", "N -2.562 -1.392 0.536", "O -1.367 0.039 -1.095", "N 0.100 -2.023 0.418", "Si -0.396 -3.502 -0.356", "Si 1.679 -2.040 1.171", "O 2.118 1.783 -1.376", "P 1.412 1.807 0.037", "O 0.769 0.419 0.231", "O 0.471 2.958 0.199", "O 2.598 1.956 1.048", "O 4.716 0.473 0.773", "O -1.900 2.697 1.162", "O 0.353 0.880 -3.121", "O -3.344 1.966 -0.898", "H -0.333 0.586 2.414", "H -1.834 -0.084 2.484", "H -2.833 -1.934 -0.289", "H -2.648 -2.012 1.349", "H -2.522 2.557 0.376", "H -1.096 -4.423 0.577", "H -1.320 -3.192 -1.475", "H 0.800 -4.198 -0.889", "H 1.716 -1.171 2.368", "H 1.926 -3.441 1.604", "H 2.779 -1.667 0.248", "H -0.733 0.384 -1.762", "H -2.704 1.250 -1.124", "H -3.295 -0.681 0.639", "H 4.498 -0.378 0.357", "H 5.357 0.886 0.172", "H 3.402 1.352 0.917", "H 0.626 0.131 -3.676", "H -1.664 1.673 1.519", "H 1.517 1.463 -2.112", "H -0.015 1.537 -3.735", "H -1.000 2.952 0.764", "H -3.353 2.559 -1.665"], "intermediate 2": ["N -0.586 -1.417 0.840", "Si -0.309 0.508 0.727", "N 0.113 2.414 0.482", "O -1.051 0.589 -0.739", "N -1.166 0.819 2.208", "Si -0.274 0.876 3.708", "Si -2.890 1.071 2.134", "O 1.323 0.210 0.934", "P 2.799 0.242 0.400", "O 3.763 0.733 1.402", "O 2.807 1.168 -0.872", "O 3.120 -1.226 -0.042", "O -2.045 -1.529 -1.987", "O 0.306 -1.683 -3.420", "O 0.923 0.886 -2.694", "O 1.250 -2.650 -1.092", "H -0.273 -1.779 1.746", "H -1.568 -1.693 0.744", "H 0.646 2.803 1.267", "H 0.665 2.602 -0.362", "H -1.477 -0.216 -1.153", "H 0.358 -0.437 3.995", "H 0.805 1.893 3.633", "H -1.207 1.225 4.801", "H -3.529 -0.023 1.360", "H -3.434 1.093 3.510", "H -3.218 2.353 1.456", "H 0.112 0.957 -2.141", "H 0.963 -2.393 -2.007", "H -0.737 2.979 0.399", "H -1.312 -1.667 -2.632", "H -2.822 -1.307 -2.522", "H 2.385 -1.772 -0.492", "H -0.051 -1.938 0.123", "H 0.518 -1.998 -4.311", "H 0.899 1.640 -3.306", "H 2.136 1.007 -1.608", "H 1.454 -3.597 -1.121", "H 0.602 -0.743 -3.369"], "saddle 3": ["N -1.075 -1.479 -1.967", "Si 0.057 -0.865 -0.499", "N 1.193 -0.088 0.876", "O 1.378 -1.636 -1.271", "N -0.395 -2.274 0.529", "Si 0.591 -3.694 0.431", "Si -1.757 -2.173 1.594", "O -1.289 0.087 0.142", "P -2.240 1.248 -0.289", "O -3.644 0.581 -0.670", "O -2.410 2.237 0.820", "O -1.709 1.785 -1.625", "O 0.431 0.716 -1.552", "O 1.465 2.960 -0.488", "O 3.598 1.955 0.571", "O -0.139 3.552 1.347", "H -0.747 -2.387 -2.306", "H -2.047 -1.611 -1.671", "H 0.663 0.558 1.469", "H 2.012 0.432 0.541", "H 1.101 2.141 -0.934", "H 0.583 -4.336 -0.910", "H 2.007 -3.460 0.824", "H 0.055 -4.705 1.382", "H -1.890 -3.470 2.311", "H -1.621 -1.126 2.640", "H -3.047 -1.952 0.889", "H 2.263 -1.275 -1.129", "H 0.787 3.225 0.278", "H 1.548 -0.821 1.496", "H 0.904 0.526 -2.378", "H -0.569 1.292 -1.750", "H -4.181 0.312 0.095", "H -1.100 -0.859 -2.783", "H 2.337 2.663 -0.055", "H 4.406 2.061 0.041", "H -1.015 3.098 1.182", "H -0.332 4.502 1.365", "H 3.829 2.281 1.456"], "intermediate 3": ["N -0.763 -1.302 -1.233", "Si 0.176 -0.669 0.370", "N 0.946 0.163 1.954", "O -0.598 -1.846 1.347", "N 1.603 -1.739 0.080", "Si 1.522 -3.412 0.514", "Si 3.033 -1.055 -0.609", "O -1.406 0.405 0.670", "P -1.780 1.868 0.527", "O -2.914 2.109 -0.499", "O -2.370 2.454 1.840", "O -0.499 2.667 0.129", "O 0.846 0.682 -0.542", "O -2.443 1.252 -2.837", "O 0.266 1.023 -3.219", "O -0.975 1.649 3.856", "H -1.146 -2.236 -1.065", "H -1.549 -0.708 -1.511", "H 1.430 -0.554 2.500", "H 0.258 0.595 2.586", "H -1.472 1.211 -3.029", "H 2.734 -4.096 -0.014", "H 1.506 -3.669 1.979", "H 0.356 -4.112 -0.087", "H 4.106 -2.086 -0.605", "H 2.877 -0.619 -2.023", "H 3.561 0.100 0.165", "H -1.498 -1.623 1.616", "H -0.553 2.342 4.389", "H 1.640 0.882 1.735", "H 0.711 0.693 -1.516", "H 0.214 1.967 -0.186", "H -2.722 1.785 -1.468", "H -0.146 -1.383 -2.046", "H -2.830 1.800 -3.537", "H 0.700 1.828 -3.543", "H -1.852 2.191 2.678", "H -1.478 1.109 4.488", "H 0.509 0.332 -3.856"], "saddle 4": ["N -1.493 0.457 -2.365", "Si -0.790 -0.754 -0.986", "N -0.196 -2.029 0.373", "O -2.342 -1.597 -1.071", "N 0.783 0.306 -0.762", "Si 2.034 -0.003 -1.987", "Si 0.519 2.000 -0.273", "O -1.497 0.294 0.275", "P -2.658 0.351 1.291", "O -3.587 1.580 0.881", "O -2.203 0.459 2.702", "O -3.570 -0.888 0.998", "O -0.006 -1.722 -2.166", "O 0.368 -0.144 3.370", "O 4.034 1.290 1.510", "O 2.006 -0.385 1.366", "H -0.789 0.928 -2.941", "H -2.096 1.188 -1.977", "H -0.282 -1.692 1.337", "H -0.764 -2.878 0.314", "H -0.568 0.059 3.113", "H 3.128 0.969 -1.718", "H 2.626 -1.348 -1.834", "H 1.562 0.249 -3.368", "H 0.348 2.113 1.189", "H -0.615 2.634 -0.976", "H 1.743 2.755 -0.641", "H -2.324 -2.476 -1.474", "H 0.320 -0.956 3.897", "H 0.775 -2.329 0.251", "H -0.475 -1.900 -2.991", "H -3.233 -1.345 0.136", "H -3.295 2.441 1.228", "H -2.079 -0.078 -3.012", "H 2.797 0.227 1.474", "H 4.898 0.864 1.632", "H 1.393 -0.273 2.168", "H 1.431 -0.090 0.393", "H 4.093 1.724 0.643"], "intermediate 4": ["N 0.226 -2.591 1.100", "Si 0.501 -0.664 1.166", "N 2.401 -0.985 0.883", "O 0.734 1.048 1.190", "N -1.478 -0.400 1.284", "Si -2.137 -0.691 2.953", "Si -1.990 1.224 0.634", "O 0.339 -0.569 -0.582", "P 0.064 -1.347 -1.891", "O 0.079 -2.825 -1.731", "O -1.338 -0.872 -2.426", "O 1.160 -0.882 -2.920", "O 0.615 -0.900 2.865", "O -1.383 1.508 -3.461", "O 1.817 2.638 -0.687", "O 1.324 1.710 -3.125", "H 0.979 -3.082 1.592", "H -0.634 -2.903 1.560", "H 2.904 -1.147 1.761", "H 2.826 -0.161 0.445", "H -1.389 0.075 -2.800", "H -1.878 -2.091 3.335", "H -3.602 -0.489 2.824", "H -1.600 0.314 3.883", "H -1.842 2.196 1.734", "H -3.431 1.059 0.328", "H -1.277 1.607 -0.588", "H 0.896 1.459 2.049", "H -1.837 2.146 -2.889", "H 2.620 -1.776 0.267", "H 0.919 -0.160 3.406", "H 1.275 0.120 -3.022", "H 0.194 -2.958 0.131", "H -1.930 -1.092 0.667", "H -0.424 1.737 -3.396", "H 1.409 3.506 -0.547", "H 1.953 2.095 -3.753", "H 1.537 2.096 -2.225", "H 1.397 2.042 -0.011"], "saddle 5": ["N 0.410 -2.568 1.163", "Si 0.957 -0.708 1.184", "N 2.759 -1.241 1.113", "O 1.246 0.966 1.157", "N -1.775 -0.057 1.013", "Si -2.631 -0.783 2.351", "Si -1.775 1.676 0.756", "O 0.656 -0.630 -0.487", "P 0.256 -1.421 -1.776", "O 0.522 -2.877 -1.678", "O -1.273 -1.138 -2.000", "O 1.067 -0.762 -2.941", "O 0.581 -0.809 2.815", "O -1.825 1.092 -3.166", "O 1.906 2.666 -0.843", "O 0.821 1.806 -3.109", "H 0.862 -3.097 1.916", "H -0.597 -2.667 1.331", "H 3.109 -1.567 2.023", "H 3.357 -0.452 0.836", "H -1.526 -0.241 -2.424", "H -2.227 -2.203 2.487", "H -4.106 -0.752 2.162", "H -2.300 -0.023 3.577", "H -1.256 2.332 1.977", "H -3.159 2.182 0.535", "H -0.976 2.016 -0.434", "H 1.435 1.398 2.002", "H -2.416 1.688 -2.680", "H 2.948 -1.994 0.439", "H 0.512 0.015 3.317", "H 1.003 0.252 -3.034", "H 0.599 -3.044 0.266", "H -1.916 -0.560 0.129", "H -0.940 1.529 -3.161", "H 1.554 3.524 -0.560", "H 1.267 2.234 -3.856", "H 1.225 2.187 -2.275", "H 1.645 2.032 -0.126"], "the products' complex": ["N -2.068 -1.563 0.033", "Si -0.176 -1.406 0.453", "N 1.680 -1.194 0.873", "O -0.539 -2.070 1.933", "N -0.297 0.387 -3.204", "Si 1.336 0.921 -3.046", "Si -0.958 -0.884 -4.163", "O -0.270 0.259 0.364", "P -1.131 1.549 0.129", "O -0.092 2.678 -0.157", "O -2.103 1.436 -0.982", "O -1.827 1.842 1.507", "O 0.271 -2.298 -0.857", "O -1.080 0.289 3.472", "O 1.639 0.701 3.105", "O 1.958 2.761 1.367", "H -2.331 -1.095 -0.842", "H -2.363 -2.542 -0.053", "H 1.813 -0.588 1.704", "H 2.178 -0.743 0.098", "H -1.595 0.323 4.294", "H 1.963 0.532 -1.754", "H 2.121 0.305 -4.144", "H 1.429 2.400 -3.143", "H 0.076 -1.331 -5.126", "H -1.376 -2.060 -3.345", "H -2.165 -0.430 -4.902", "H 0.186 -2.371 2.502", "H 2.759 2.565 0.855", "H 2.165 -2.080 1.051", "H -0.395 -2.629 -1.477", "H -1.549 1.273 2.295", "H 0.734 2.714 0.459", "H -2.662 -1.156 0.764", "H -1.123 -0.637 3.154", "H 2.174 0.694 3.912", "H -0.968 0.814 -2.551", "H 1.880 2.023 2.026", "H 0.703 0.611 3.397"], "saddle 6": ["N 1.376 2.435 -0.549", "Si 0.648 0.779 -0.335", "N 0.773 0.529 1.452", "O -0.855 1.026 -0.789", "N 1.599 -0.333 -1.171", "Si 3.314 -0.541 -0.815", "Si 0.941 -1.356 -2.454", "O -2.774 -0.566 -0.233", "P -2.206 -1.795 0.453", "O -2.455 -1.694 2.024", "O -3.049 -3.097 0.064", "O -0.773 -2.084 0.134", "O 1.271 -2.162 1.808", "O 1.807 2.643 -3.272", "O -1.680 0.749 2.783", "O -3.624 1.632 1.152", "H 2.286 2.583 -0.089", "H 1.532 2.606 -1.583", "H -0.139 0.713 1.948", "H 1.476 1.124 1.910", "H -1.633 0.387 -0.622", "H 3.608 -1.979 -0.628", "H 4.133 -0.012 -1.930", "H 3.595 0.224 0.422", "H 1.789 -1.142 -3.654", "H 1.044 -2.781 -2.076", "H -0.449 -0.969 -2.752", "H -2.410 1.227 2.305", "H -2.156 -0.822 2.412", "H 1.004 2.444 -3.779", "H 0.757 3.183 -0.206", "H 0.472 -2.305 1.231", "H 1.029 -2.510 2.679", "H 2.433 1.944 -3.523", "H -4.013 -3.003 0.157", "H -1.711 1.039 3.708", "H -3.467 0.812 0.623", "H 1.027 -0.472 1.689", "H -4.521 1.544 1.506"]}, "notes_on_the_results": {"doubts": ["For saddle 4: Psi4's energy in water changes by 0.08 eV on another tiling of its cavity."]}, "run_times": ["search by a learned potential (OrbMol-v2) plus a model of solvation (39 atoms): 874 s on 32 vCPUs (Intel Xeon).", "convergence of saddles, with the descents to their ends, by B3LYP-D4 in C-PCM water, in PySCF, 12 runs (39 atoms): 575 to 3,092 s each on 16 vCPUs (AMD EPYC, Intel Xeon).", "relaxation of the lowest candidates by B3LYP-D4 in C-PCM water, in PySCF, 7 runs (39 atoms): 673 to 1,373 s each on 16 vCPUs (AMD EPYC, Intel Xeon).", "vibrations by B3LYP-D4 in C-PCM water, in PySCF, 26 runs (39 atoms): 808 to 1,446 s each on 32 vCPUs (AMD EPYC, Intel Xeon).", "def2-TZVPD single points in PySCF, in four functionals in SMD water, and in ωB97M-V also in C-PCM and a vacuum, 17 runs (39 atoms): 1,437 to 2,184 s each on 8 vCPUs (AMD EPYC, Intel Xeon).", "search by a learned potential (OrbMol-v2) plus a model of solvation, 6 runs (16 to 21 atoms): 66 to 1,065 s each on 16 vCPUs (AMD EPYC, Intel Xeon).", "relaxation of the lowest candidates by B3LYP-D4 in C-PCM water, in PySCF, 6 runs (16 to 21 atoms): 153 to 338 s each on 8 vCPUs (AMD EPYC, Intel Xeon).", "vibrations by B3LYP-D4 in C-PCM water, in PySCF, 6 runs (16 to 21 atoms): 172 to 368 s each on 16 vCPUs (AMD EPYC, Intel Xeon).", "def2-TZVPD single points in PySCF, in four functionals in SMD water, and in ωB97M-V also in C-PCM and a vacuum, 8 runs (8 to 21 atoms): 84 to 501 s each on 4 vCPUs (AMD EPYC, Intel Xeon).", "search by a learned potential (OrbMol-v2) plus a model of solvation, 2 runs (8 to 10 atoms): 133 to 161 s each on 4 vCPUs (AMD EPYC).", "relaxation of the lowest candidates by B3LYP-D4 in C-PCM water, in PySCF, 2 runs (8 to 10 atoms): 53 to 66 s each on 4 vCPUs (AMD EPYC).", "vibrations by B3LYP-D4 in C-PCM water, in PySCF, 2 runs (8 to 10 atoms): 79 to 86 s each on 4 vCPUs (AMD EPYC).", "ωB97M-V/def2-QZVPPD single point in SMD water, in PySCF, 12 runs (39 atoms): 376 to 907 s each on 32 vCPUs (AMD EPYC, Intel Xeon).", "ωB97M-V/def2-QZVPPD single point in SMD water, in PySCF, 2 runs (18 to 21 atoms): 129 to 204 s each on 8 vCPUs (AMD EPYC)."]}